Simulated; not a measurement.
{"formula": "MnSbF4", "space_group": "I4_1/amd", "property": "magnetocrystalline anisotropy and orbital moments", "method": {"name": "r²SCAN with spin–orbit coupling, in the projected form, by second variation", "program": "dft", "known_error": "On insulators with first-row d³ or high-spin d⁵ ions in our tests, it missed the measured anisotropy by up to 0.35 meV per magnetic atom. On eight of those in the DFT code, second variation missed by up to 0.13 meV, which was half of that crystal's measured value, and gave the wrong sign for one with a tiny anisotropy. r²SCAN has no unique form for spins that can tilt. On 60 random magnets with small cells, in the DFT code but with older PAW data and coarser k-meshes, the spin–orbit part in its multicollinear form, which we trust less, differed from the projected form's by a median of 21%, and had the other sign for 6. In the projected form, second variation came within 10% of self-consistent runs for 56 of the 58 of those that had both."}, "notes": ["In the calculated order, spins are opposed in all of the Mn–Mn pairs at 4.27 Å and in none at 5.96 Å. The real crystal's pattern can be another.", "The anisotropy is for 0 K, and includes the dipolar energy. We haven't tested the orbital moments against measurements.", "The remaining notes are on the crystal's structure and ground state.", "In our tests on five chlorides and bromides, the gap in r²SCAN with a U was up to 1.5 eV too narrow. We have tested no fluoride, whose gap may be several eV too narrow.", "r²SCAN+U can choose the wrong magnetic order, or give one to a crystal that really has none."], "caution": "Some of these results are doubtful; see the notes after them.", "values": {"anisotropy_constant_MJ_per_m3": -0.077, "anisotropy_energy_meV_per_magnetic_atom": -0.046, "easy_plane_at_right_angles_to": "c", "direction_is_clear_of_the_known_error": false, "orbital_moments_μB": {"spins along c": {"Mn": 0.003, "Sb": 0.0}, "spins along a": {"Mn": 0.001, "Sb": -0.056}}}, "structure": {"origin_choice": 2, "cell": {"a": 8.003, "c": 5.961}, "sites": [["Mn", "4a", 0, 0.75, 0.125], ["Sb", "4b", 0, 0.25, 0.375], ["F", "16h", 0, 0.0136, 0.7375]], "relaxed_in": "r²SCAN+U (U = 1.7 eV on Mn)", "starting_structure": "a calculated one from the Alexandria database"}, "ground_state": {"method": "r²SCAN+U", "program": "dft", "energy_above_hull_meV_per_atom": 373, "magnetic_order": "antiferromagnetic"}, "notes_on_the_results": {"notes": ["Spin–orbit coupling is added to the collinear state by second variation. In r²SCAN the spin moments within atomic spheres are Mn ±4.02, Sb ±0.11 μB. This calculation leaves out the U, so its moments and gap differ from the ground state's. Without spin–orbit coupling, and on a rough k-mesh, the gap is about 1.0 eV.", "The spins come out lying in the plane at right angles to c. Along c they cost 0.046 meV per magnetic atom more, so K = −0.077 MJ/m³, to within about 0.026 from the k-points and their smearing. K is less than semilocal functionals usually miss by in an insulator, so which direction is easier isn't settled.", "In meV per magnetic atom, the energy along a less that along c is made of −0.0163 from spin–orbit coupling in second variation and −0.0293 from the dipolar fields between the atoms (without a sample's shape). Half the change in each element's spin–orbit energy is Mn −0.2047, Sb +0.1788, F +0.0258. That splits what two elements cause together equally between them, and would add up to the first part if second order were exact.", "Orbital moments are means over a site's atoms, projected on orthogonalised (Löwdin) atomic orbitals, in second variation, and positive where parallel to the atom's spin.", "The elements' parts nearly cancel, so second variation may be far off a self-consistent result.", "The dipolar part is summed over the spin density of the run without spin–orbit coupling. It leaves out each atom's field on itself, taking an atom to be all the points that lie nearest to it. With touching spheres as the atoms, it would be −0.0303 meV per magnetic atom, in place of −0.0293.", "In its projected form, r²SCAN sees the spin density only along the direction that is being tested, so a tilt of the spins away from that direction has no exchange field.", "By the DFT code's own check, second variation's spin–orbit part may be off even in sign, through terms of higher order in the coupling or too coarse a k-mesh.", "The finest k-mesh has 1,000 points, with a smearing of 0.05 eV. The directions are compared by their free energies at that smearing. The PAW data and the cutoff, of 627 eV, are the defaults of the DFT code."]}, "run_times": {"this_property": ["r²SCAN single point (12 atoms, 5×5×5 k-mesh, spin-polarised): 18 s on 4 vCPUs (Intel Xeon).", "NumPy and SciPy, dipolar sum over the spin density: 7 s on 4 vCPUs (Intel Xeon).", "r²SCAN single point with force-theorem magnetic anisotropy, continued from the converged state (12 atoms, 5×5×5 k-mesh, 10×10×10 k-mesh for the non-self-consistent bands, spin-polarised): 2.1 min on 4 vCPUs (Intel Xeon).", "Together these used 10 vCPU-minutes."]}}